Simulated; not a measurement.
{"material": "amorphous Nb₀.₉Mg₀.₁O₁.₄₃N₀.₆₁ on GaN", "family": "amorphous insulators on GaN and silicon carbide", "design": {"channel": "GaN", "host": "Nb", "guest": "Mg", "share": 0.1, "nitrogen": 0.3}, "what": "one cell of amorphous Nb₀.₉Mg₀.₁O₁.₄₃N₀.₆₁", "formula": "Mg3Nb31N21O49", "method": "Quenched from the melt with the learned potential PET-MAD, which also gave the vibrations, and relaxed with its cell in r²SCAN (our DFT code). The gap with vibrations is from one snapshot, so its difference from the gap at rest is noisy. A gap is at Γ. It passes over one filled level for every 20 anions, and up to as many empty ones that are spread over fewer than ten atoms. The optical permittivity is from r²SCAN in VASP.", "check_against_measurements": {"summary": "Barriers for holes were compared with 18 photoemission values from three groups, mostly of simple oxides on GaN. A change of insulator within one group's values was 0.63 eV off, against 1.03 eV for predicting no change, but among the metal oxides alone it was hardly better than predicting no change. Barriers for electrons failed the same check (1.6 eV off, no better than no change), and oxynitrides, the interface's own dipole and the other properties are unchecked.", "properties": {"barrier for holes": {"bar": "missed, with an error in a change of 0.63 eV, where 0.5 was allowed and predicting no change gives 1.03", "least_change_taken_as_resolved": "0.65 eV"}}, "failed": {"barrier for electrons": "an error in a change of 1.63 eV, against a bar of 0.50 and 1.60 for predicting no change"}}, "known_limit": "Against 12 measured cases on GaN and SiC, ten of this method's conduction edges were within about 0.8 eV, as often high as low. MgO's was about 3 eV too low, and that of an oxide of Al and Ti 1.5 eV too high. So a change in the barrier for electrons between insulators was no better than predicting none.", "caveats": ["By our own rule, a cell is partly crystallised if its cations' strongest Bragg peak is over half a perfect crystal's. Glassy ones have 0.15 to 0.4 of it, and some lie between.", "The hybrid's gaps of these glasses can miss those of real films by about 2 eV either way. Silica's is 9.9 eV against a measured 8.9 (Afanas'ev and Stesmans, 2000), and MgO's barriers on GaN are 2.3 eV for holes and 0.1 for electrons, against a measured 1.2 and 2.8 (Supardan and colleagues, 2019)."], "quench_ps": 14.7, "partly_crystallised": false, "gap_ev": {"r2scan": 2.576, "hse06": 3.363, "dielectric_dependent_pbe0": 3.616, "dielectric_dependent_pbe0_with_vibrations": 3.468}, "cations": {"Mg": {"anions_around": 4.667, "median_bond_angstrom": 2.076}, "Nb": {"anions_around": 5.452, "median_bond_angstrom": 1.968}}, "largest_force_left_ev_angstrom": 0.044, "structure_from_learned_potential": {"lattice_angstrom": [[11.836, 0.0, 0.0], [0.0, 11.836, 0.0], [0.0, 0.0, 11.836]], "sites_fractional": [["O", 0.1431, 0.5867, 0.2809], ["Nb", 0.0996, 0.7349, 0.2776], ["Nb", 0.2865, 0.3482, 0.6701], ["Nb", 0.5927, 0.7645, 0.1804], ["O", 0.5542, 0.0744, 0.6431], ["O", 0.775, 0.7113, 0.4707], ["O", 0.239, 0.1975, 0.3594], ["Nb", 0.4743, 0.4722, 0.1205], ["Nb", 0.202, 0.1096, 0.7611], ["Nb", 0.276, 0.6381, 0.6], ["O", 0.6716, 0.7845, 0.7165], ["N", 0.0104, 0.753, 0.4148], ["Nb", 0.8655, 0.2375, 0.3886], ["Nb", 0.0712, 0.3443, 0.886], ["O", 0.7167, 0.1948, 0.701], ["O", 0.5482, 0.1865, 0.9877], ["O", 0.9054, 0.5466, 0.5272], ["O", 0.8626, 0.1515, 0.54], ["Nb", 0.0312, 0.7687, 0.0144], ["O", 0.8719, 0.9155, 0.3405], ["Nb", 0.7046, 0.4164, 0.2625], ["Mg", 0.9824, 0.9317, 0.4608], ["O", 0.148, 0.69, 0.0869], ["O", 0.7793, 0.9782, 0.1079], ["N", 0.0115, 0.286, 0.3956], ["O", 0.339, 0.4917, 0.6035], ["O", 0.8419, 0.0233, 0.7171], ["O", 0.6236, 0.3142, 0.8438], ["O", 0.8765, 0.6922, 0.7071], ["Nb", 0.9744, 0.6852, 0.5575], ["N", 0.3903, 0.3223, 0.0626], ["O", 0.5863, 0.8384, 0.0385], ["Nb", 0.5167, 0.2007, 0.1434], ["N", 0.2323, 0.0849, 0.9176], ["O", 0.6876, 0.0935, 0.4204], ["N", 0.1664, 0.0898, 0.1631], ["N", 0.0837, 0.1463, 0.6141], ["Nb", 0.1061, 0.0829, 0.0114], ["O", 0.8708, 0.1156, 0.2901], ["O", 0.1578, 0.3615, 0.1949], ["N", 0.6733, 0.8628, 0.2987], ["O", 0.6493, 0.5282, 0.3612], ["Nb", 0.9224, 0.6114, 0.8436], ["O", 0.0488, 0.7274, 0.8635], ["O", 0.9912, 0.4832, 0.1225], ["N", 0.7312, 0.4293, 0.6304], ["Nb", 0.9497, 0.1523, 0.7023], ["O", 0.206, 0.8653, 0.2865], ["O", 0.6326, 0.1134, 0.2062], ["Mg", 0.9934, 0.3158, 0.1661], ["O", 0.7586, 0.3652, 0.4217], ["N", 0.9236, 0.2941, 0.7764], ["Nb", 0.7655, 0.3657, 0.764], ["N", 0.0369, 0.2391, 0.0053], ["O", 0.616, 0.6103, 0.5634], ["N", 0.3164, 0.2045, 0.6027], ["O", 0.0231, 0.4958, 0.8274], ["N", 0.2974, 0.9939, 0.687], ["N", 0.3418, 0.9969, 0.4308], ["Nb", 0.3869, 0.8401, 0.4076], ["N", 0.6491, 0.022, 0.8833], ["N", 0.4978, 0.8406, 0.5208], ["O", 0.8566, 0.5823, 0.302], ["O", 0.5241, 0.472, 0.9724], ["O", 0.3365, 0.7135, 0.7068], ["Nb", 0.6344, 0.77, 0.5634], ["Nb", 0.5923, 0.1504, 0.8039], ["Nb", 0.2111, 0.033, 0.3093], ["Nb", 0.1687, 0.5029, 0.1298], ["N", 0.7431, 0.7121, 0.1717], ["O", 0.1648, 0.37, 0.5595], ["Nb", 0.1378, 0.2335, 0.4816], ["Nb", 0.743, 0.0072, 0.2694], ["N", 0.182, 0.2844, 0.7854], ["Nb", 0.7141, 0.0713, 0.5724], ["O", 0.1122, 0.6422, 0.6181], ["Nb", 0.7143, 0.918, 0.975], ["O", 0.2933, 0.7168, 0.4593], ["N", 0.561, 0.3538, 0.2125], ["O", 0.4534, 0.8083, 0.2695], ["Nb", 0.8241, 0.7597, 0.3101], ["O", 0.0417, 0.9273, 0.0182], ["O", 0.5336, 0.6137, 0.1691], ["Nb", 0.3898, 0.055, 0.5828], ["N", 0.9623, 0.7479, 0.1905], ["O", 0.9535, 0.8529, 0.6061], ["O", 0.09, 0.0406, 0.4043], ["O", 0.0417, 0.0746, 0.8136], ["O", 0.7401, 0.4877, 0.1209], ["O", 0.3263, 0.5256, 0.1488], ["Nb", 0.8223, 0.8628, 0.7073], ["O", 0.1656, 0.4459, 0.9811], ["O", 0.8004, 0.4984, 0.8474], ["O", 0.8234, 0.8562, 0.8742], ["Nb", 0.7425, 0.5249, 0.5005], ["Nb", 0.4574, 0.3296, 0.9155], ["Mg", 0.2659, 0.2394, 0.1828], ["N", 0.7358, 0.9151, 0.5674], ["N", 0.8947, 0.665, 0.9939], ["O", 0.8361, 0.3197, 0.2342], ["O", 0.4394, 0.1906, 0.8055], ["O", 0.3698, 0.4007, 0.8061], ["O", 0.3944, 0.1316, 0.2026], ["Nb", 0.8667, 0.5843, 0.139]]}, "structure_after_r2scan": {"lattice_angstrom": [[12.106, -0.352, 0.126], [-0.352, 11.821, 0.096], [0.126, 0.096, 11.526]], "sites_fractional": [["O", 0.1521, 0.5922, 0.2798], ["Nb", 0.1117, 0.7394, 0.2775], ["Nb", 0.2834, 0.3596, 0.6601], ["Nb", 0.5983, 0.7415, 0.199], ["O", 0.552, 0.0678, 0.6536], ["O", 0.8041, 0.7067, 0.482], ["O", 0.2481, 0.2093, 0.3458], ["Nb", 0.47, 0.4542, 0.1231], ["Nb", 0.1938, 0.1215, 0.7423], ["Nb", 0.2626, 0.6618, 0.608], ["O", 0.6765, 0.7732, 0.6925], ["N", 0.0247, 0.7617, 0.4159], ["Nb", 0.8626, 0.2341, 0.3838], ["Nb", 0.0672, 0.3559, 0.881], ["O", 0.7162, 0.1921, 0.7135], ["O", 0.5525, 0.177, 0.0004], ["O", 0.9145, 0.5416, 0.5305], ["O", 0.8593, 0.1626, 0.5416], ["Nb", 0.0371, 0.774, 0.0156], ["O", 0.8772, 0.9155, 0.3418], ["Nb", 0.7022, 0.3963, 0.2606], ["Mg", 0.9966, 0.9361, 0.4552], ["O", 0.1546, 0.6969, 0.081], ["O", 0.7601, 0.9622, 0.1253], ["N", 0.0109, 0.278, 0.3692], ["O", 0.3216, 0.518, 0.6209], ["O", 0.8338, 0.0244, 0.7169], ["O", 0.6238, 0.3102, 0.8506], ["O", 0.8727, 0.692, 0.7115], ["Nb", 0.9709, 0.6877, 0.5592], ["N", 0.3897, 0.3132, 0.0639], ["O", 0.5897, 0.8016, 0.0441], ["Nb", 0.5123, 0.1778, 0.1565], ["N", 0.2247, 0.118, 0.9082], ["O", 0.6841, 0.1009, 0.4232], ["N", 0.1571, 0.0959, 0.1568], ["N", 0.0775, 0.153, 0.6084], ["Nb", 0.0985, 0.0957, 0.9986], ["O", 0.8566, 0.1072, 0.2872], ["O", 0.1579, 0.3708, 0.1872], ["N", 0.6771, 0.8364, 0.3408], ["O", 0.6583, 0.5104, 0.3565], ["Nb", 0.9222, 0.6163, 0.8477], ["O", 0.0488, 0.7313, 0.8597], ["O", 0.9935, 0.4898, 0.1247], ["N", 0.7282, 0.4383, 0.633], ["Nb", 0.9439, 0.155, 0.7042], ["O", 0.2166, 0.8759, 0.2724], ["O", 0.6084, 0.0788, 0.2208], ["Mg", 0.9949, 0.3219, 0.1701], ["O", 0.7683, 0.36, 0.4217], ["N", 0.9181, 0.2985, 0.7738], ["Nb", 0.765, 0.3666, 0.7687], ["N", 0.0314, 0.2496, 0.0046], ["O", 0.6211, 0.6172, 0.5301], ["N", 0.324, 0.2066, 0.6184], ["O", 0.0157, 0.5017, 0.8283], ["N", 0.2762, 0.9969, 0.6884], ["N", 0.3532, 0.0053, 0.4378], ["Nb", 0.3916, 0.8507, 0.4065], ["N", 0.6407, 0.0057, 0.8938], ["N", 0.4942, 0.8336, 0.5221], ["O", 0.8658, 0.5815, 0.3118], ["O", 0.5306, 0.4652, 0.9783], ["O", 0.3182, 0.7447, 0.7138], ["Nb", 0.6362, 0.7754, 0.5282], ["Nb", 0.5934, 0.1385, 0.8187], ["Nb", 0.2272, 0.0415, 0.2892], ["Nb", 0.176, 0.5151, 0.1236], ["N", 0.7518, 0.71, 0.1838], ["O", 0.1856, 0.3612, 0.5253], ["Nb", 0.1318, 0.2277, 0.4564], ["Nb", 0.7346, 0.9945, 0.2887], ["N", 0.1712, 0.3064, 0.7655], ["Nb", 0.7101, 0.0731, 0.5805], ["O", 0.1041, 0.6542, 0.6281], ["Nb", 0.7062, 0.9014, 0.9834], ["O", 0.2801, 0.7358, 0.4573], ["N", 0.5575, 0.3317, 0.2173], ["O", 0.4671, 0.8181, 0.268], ["Nb", 0.8401, 0.7579, 0.3168], ["O", 0.0444, 0.932, 0.0102], ["O", 0.5346, 0.5951, 0.1946], ["Nb", 0.3875, 0.0611, 0.5935], ["N", 0.975, 0.7493, 0.192], ["O", 0.9478, 0.8588, 0.6033], ["O", 0.1114, 0.0479, 0.4036], ["O", 0.0309, 0.0864, 0.8199], ["O", 0.7434, 0.4835, 0.1253], ["O", 0.3313, 0.5252, 0.1353], ["Nb", 0.8144, 0.8582, 0.7014], ["O", 0.1654, 0.4585, 0.9705], ["O", 0.8012, 0.4927, 0.8582], ["O", 0.8099, 0.8511, 0.8737], ["Nb", 0.7525, 0.5252, 0.4953], ["Nb", 0.4615, 0.3194, 0.9108], ["Mg", 0.2586, 0.249, 0.1686], ["N", 0.7374, 0.9235, 0.5583], ["N", 0.895, 0.6724, 0.0001], ["O", 0.8301, 0.3083, 0.2251], ["O", 0.4466, 0.177, 0.8172], ["O", 0.3839, 0.3869, 0.799], ["O", 0.375, 0.1125, 0.2021], ["Nb", 0.8716, 0.5816, 0.145]]}, "run_times": ["r²SCAN and HSE06 on the channel's crystal in our DFT code (4 atoms): 11 s on 16 vCPUs (Intel Xeon).", "melt, quench and vibrations of the glass with PET-MAD, 6 runs (104 atoms): 1,866 to 2,511 s each on 4 vCPUs (AMD EPYC).", "r²SCAN relaxation of the glass in our DFT code, 6 runs (104 atoms): 157 to 691 s each on 16 vCPUs (AMD EPYC, Intel Xeon).", "levels of the glass in our DFT code, once with HSE06 and twice with dielectric-dependent PBE0, 6 runs (104 atoms): 271 to 419 s each on 16 vCPUs (AMD EPYC, Intel Xeon).", "melt and quench of the insulator on the channel with PET-MAD, 10 runs (288 atoms): 889 to 1,727 s each on 16 vCPUs (AMD EPYC, Intel Xeon).", "r²SCAN relaxation of the stack in our DFT code, 10 runs (378 atoms): 453 to 1,367 s each on 16 vCPUs (AMD EPYC, Intel Xeon)."]}